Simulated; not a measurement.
{"series": "Core levels after adsorption of the hydrides of group 16 on bare Ru(0001)", "what_changes": "the element", "about": "These values are gathered from the members' own records, and the series may have further members that aren't given here. A pair of members is compared in the methods that have both. The methods disagree on it if two put it in opposite orders, each by more than any stated margin, and it's otherwise too close to tell if one is within that margin. Signs are counted likewise. A percentage is null where the mean size is within the margin. Agreement between methods doesn't show that they're right.", "quantities": [{"quantity": "shift of the named atom's line from the free molecule's, in eV", "methods_and_checks": ["Plane-wave PAW DFT in VASP 6.6.1, as the difference of total energies with and without a core hole, corrected on a surface for the hole's periodic images. Each functional takes the same structure, which r²SCAN+rVV10 in our DFT code relaxed, mostly from a learned potential's proposal. Each element's binding energies are tied to one measured line, so the functionals' agreement on their size shows little, and it's their changes between members that test them. The runs have a frozen core, and on our test molecules r²SCAN's 2p shifts of Al, Si, P and S were on average 6 to 7% larger than all-electron PySCF's, by up to 0.6 eV, and some metals' were off by as large a share or more. A small shift whose initial- and final-state parts nearly cancel can be off by a larger one. A member with unlike atoms of an element gives the sort that its note names. Unless the quantity names an element, that atom can be of another element from one member to the next, as the one that binds comes first. Outside metals each face has its own zero, its vacuum level, so a change of binding energy between faces includes that of their potentials, and spectra wouldn't show it as it stands. Members can differ in their site and coverage, and their own records have the known errors."], "members": [{"member": "H2O", "note": "1s of O in H2O, bonded to 2 H, and to Ru of the surface; counted from free H2O's O bonded to 2 H", "r²SCAN": -1.63, "RPBE": -1.89, "PBEsol": -1.62}, {"member": "H2S", "note": "2p3/2 of S in H2S, bonded to 2 H, and to 2 Ru of the surface; counted from free H2S's S bonded to 2 H", "r²SCAN": -0.92, "RPBE": -1.17, "PBEsol": -0.87}, {"member": "H2Se", "note": "3d5/2 of Se in H2Se, bonded to 2 H, and to Ru of the surface; counted from free H2Se's Se bonded to 2 H; its sort is unchecked against measurements", "r²SCAN": -1.32, "RPBE": -1.53, "PBEsol": -1.3}], "agreement": {"margin": 0.1, "all methods": {"on_each_member's_sign": {"agree": 3, "disagree": 0}, "on_each_pair's_order": {"agree": 3, "disagree": 0}}, "RPBE against r²SCAN": {"on_each_member's_sign": {"agree": 3, "disagree": 0}, "on_each_pair's_order": {"agree": 3, "disagree": 0}, "mean_difference": -0.24, "mean_absolute_difference_as_percent_of_the_mean_size": 18.6, "mean_absolute_difference_in_changes_between_members_as_percent_of_their_mean_size": 7.0}, "PBEsol against r²SCAN": {"on_each_member's_sign": {"agree": 3, "disagree": 0}, "on_each_pair's_order": {"agree": 3, "disagree": 0}, "mean_difference": 0.0267, "mean_absolute_difference_as_percent_of_the_mean_size": 2.1, "mean_absolute_difference_in_changes_between_members_as_percent_of_their_mean_size": 5.6}}}, {"quantity": "shift from the substrate's own line, of a surface atom that the species has changed, in eV", "methods_and_checks": ["Plane-wave PAW DFT in VASP 6.6.1, as the difference of total energies with and without a core hole, corrected on a surface for the hole's periodic images. Each functional takes the same structure, which r²SCAN+rVV10 in our DFT code relaxed, mostly from a learned potential's proposal. Each element's binding energies are tied to one measured line, so the functionals' agreement on their size shows little, and it's their changes between members that test them. The runs have a frozen core, and on our test molecules r²SCAN's 2p shifts of Al, Si, P and S were on average 6 to 7% larger than all-electron PySCF's, by up to 0.6 eV, and some metals' were off by as large a share or more. A small shift whose initial- and final-state parts nearly cancel can be off by a larger one. A member with unlike atoms of an element gives the sort that its note names. Unless the quantity names an element, that atom can be of another element from one member to the next, as the one that binds comes first. Outside metals each face has its own zero, its vacuum level, so a change of binding energy between faces includes that of their potentials, and spectra wouldn't show it as it stands. Members can differ in their site and coverage, and their own records have the known errors."], "members": [{"member": "H2O", "note": "3d5/2 of surface Ru bonded to 9 Ru, and to O of the species", "r²SCAN": -0.17, "RPBE": -0.18, "PBEsol": -0.14}, {"member": "H2S", "note": "3d5/2 of surface Ru bonded to 9 Ru, and to S of the species", "r²SCAN": -0.26, "RPBE": -0.25, "PBEsol": -0.24}, {"member": "H2Se", "note": "3d5/2 of surface Ru bonded to 9 Ru, and to Se of the species; its sort is unchecked against measurements", "r²SCAN": -0.28, "RPBE": -0.27, "PBEsol": -0.25}], "agreement": {"margin": 0.1, "all methods": {"on_each_member's_sign": {"agree": 3, "disagree": 0}, "on_each_pair's_order": {"agree": 0, "disagree": 0, "too_close_to_tell": 3}}, "RPBE against r²SCAN": {"on_each_member's_sign": {"agree": 3, "disagree": 0}, "on_each_pair's_order": {"agree": 0, "disagree": 0, "too_close_to_tell": 3}, "mean_difference": 0.00333, "mean_absolute_difference_as_percent_of_the_mean_size": 4.2, "mean_absolute_difference_in_changes_between_members_as_percent_of_their_mean_size": null}, "PBEsol against r²SCAN": {"on_each_member's_sign": {"agree": 3, "disagree": 0}, "on_each_pair's_order": {"agree": 1, "disagree": 0, "too_close_to_tell": 2}, "mean_difference": 0.0267, "mean_absolute_difference_as_percent_of_the_mean_size": 11.3, "mean_absolute_difference_in_changes_between_members_as_percent_of_their_mean_size": null}}}]}